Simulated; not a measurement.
{"formula": "Y2MoO6", "space_group": "P4_2/mnm", "property": "infrared spectrum", "method": {"name": "r²SCAN, from the harmonic vibrations at Γ and the Born charges", "program": "dft", "known_error": "In our tests of r²SCAN on 200 measured infrared and Raman lines of 41 crystals, half of the frequencies were within 1.6% and nine in ten within 7%, soft ones worst, but no intensity was compared with a measurement."}, "notes": ["By symmetry, the optical modes are 4A1g + 2B1g + 4B2g + 6Eg, seen in Raman spectra alone; 4A2u + 8Eu, seen in infrared spectra alone; and A1u + 2A2g + 5B1u + B2u, seen in neither.", "Only a few kinds of bond are examined in naming a mode's motion, so it may also stretch others.", "The lines are at their harmonic, transverse frequencies. Stability away from Γ wasn't calculated. Intensities are areas, averaged over directions and for a mole of the formula as it's written. A relative one has the largest as 100, and is null where symmetry forbids the line. Brackets give the direction of the field that is absorbed. Only the main shares of the kinetic energy are given.", "The remaining notes are on the crystal's structure and ground state.", "The gap in r²SCAN is typically 20 to 30% too narrow, by our tests."], "caution": "The crystal's structure or ground state is in some doubt; see the notes after the results.", "values": {"infrared_active_lines": 12, "strongest_line_cm-1": 484, "its_intensity_km_per_mol": 3363, "total_intensity_km_per_mol": 14223, "highest_polar_longitudinal_frequency_cm-1": 754, "lines": [{"frequency_cm-1": 67, "symmetry": "Eg", "relative_intensity": null, "raman_active": true, "kinetic_energy": "Y 86%"}, {"frequency_cm-1": 77, "symmetry": "Eu (⊥ c)", "relative_intensity": 2, "raman_active": false, "kinetic_energy": "Y 61%, Mo 37%"}, {"frequency_cm-1": 101, "symmetry": "B1g", "relative_intensity": null, "raman_active": true, "kinetic_energy": "O 100%", "motion": "turns MoO₆ groups"}, {"frequency_cm-1": 115, "symmetry": "B1u", "relative_intensity": null, "raman_active": false, "kinetic_energy": "Y 74%, Mo 18%"}, {"frequency_cm-1": 130, "symmetry": "Eu (⊥ c)", "relative_intensity": 33, "raman_active": false, "kinetic_energy": "O 63%, Y 21%, Mo 16%", "motion": "shifts MoO₆ groups"}, {"frequency_cm-1": 149, "symmetry": "A2g", "relative_intensity": null, "raman_active": false, "kinetic_energy": "O 100%", "motion": "turns MoO₆ groups"}, {"frequency_cm-1": 178, "symmetry": "Eg", "relative_intensity": null, "raman_active": true, "kinetic_energy": "Y 81%, O 19%"}, {"frequency_cm-1": 198, "symmetry": "A1u", "relative_intensity": null, "raman_active": false, "kinetic_energy": "O 100%", "motion": "bends MoO₆ groups"}, {"frequency_cm-1": 219, "symmetry": "Eu (⊥ c)", "relative_intensity": 31, "raman_active": false, "kinetic_energy": "O 65%, Y 31%"}, {"frequency_cm-1": 231, "symmetry": "Eg", "relative_intensity": null, "raman_active": true, "kinetic_energy": "O 77%, Y 23%", "motion": "turns MoO₆ groups"}, {"frequency_cm-1": 232, "symmetry": "A1g", "relative_intensity": null, "raman_active": true, "kinetic_energy": "Y 98%"}, {"frequency_cm-1": 239, "symmetry": "A2u (∥ c)", "relative_intensity": 75, "raman_active": false, "kinetic_energy": "O 50%, Y 46%", "motion": "stretches Y–O"}, {"frequency_cm-1": 241, "symmetry": "B1u", "relative_intensity": null, "raman_active": false, "kinetic_energy": "Mo 56%, O 28%, Y 16%", "motion": "shifts MoO₆ groups"}, {"frequency_cm-1": 256, "symmetry": "B2g", "relative_intensity": null, "raman_active": true, "kinetic_energy": "Y 91%"}, {"frequency_cm-1": 267, "symmetry": "B2u", "relative_intensity": null, "raman_active": false, "kinetic_energy": "O 100%", "motion": "bends MoO₆ groups"}, {"frequency_cm-1": 293, "symmetry": "Eu (⊥ c)", "relative_intensity": 25, "raman_active": false, "kinetic_energy": "Mo 55%, O 31%", "motion": "bends MoO₆ groups"}, {"frequency_cm-1": 325, "symmetry": "Eu (⊥ c)", "relative_intensity": 26, "raman_active": false, "kinetic_energy": "Mo 48%, O 32%, Y 19%", "motion": "bends MoO₆ groups"}, {"frequency_cm-1": 348, "symmetry": "A2u (∥ c)", "relative_intensity": 57, "raman_active": false, "kinetic_energy": "Mo 69%, O 25%"}, {"frequency_cm-1": 366, "symmetry": "B1u", "relative_intensity": null, "raman_active": false, "kinetic_energy": "O 92%", "motion": "bends MoO₆ groups"}, {"frequency_cm-1": 367, "symmetry": "Eg", "relative_intensity": null, "raman_active": true, "kinetic_energy": "O 92%", "motion": "turns MoO₆ groups"}, {"frequency_cm-1": 388, "symmetry": "B1g", "relative_intensity": null, "raman_active": true, "kinetic_energy": "O 100%", "motion": "bends MoO₆ groups"}, {"frequency_cm-1": 395, "symmetry": "Eu (⊥ c)", "relative_intensity": 28, "raman_active": false, "kinetic_energy": "O 95%", "motion": "bends MoO₆ groups"}, {"frequency_cm-1": 405, "symmetry": "A2g", "relative_intensity": null, "raman_active": false, "kinetic_energy": "O 100%", "motion": "bends MoO₆ groups"}, {"frequency_cm-1": 428, "symmetry": "Eg", "relative_intensity": null, "raman_active": true, "kinetic_energy": "O 99%", "motion": "bends MoO₆ groups"}, {"frequency_cm-1": 441, "symmetry": "A2u (∥ c)", "relative_intensity": 6, "raman_active": false, "kinetic_energy": "O 100%", "motion": "bends MoO₆ groups"}, {"frequency_cm-1": 468, "symmetry": "Eu (⊥ c)", "relative_intensity": 30, "raman_active": false, "kinetic_energy": "O 90%", "motion": "stretches Mo–O antisymmetrically"}, {"frequency_cm-1": 483, "symmetry": "A1g", "relative_intensity": null, "raman_active": true, "kinetic_energy": "O 100%", "motion": "stretches Y–O"}, {"frequency_cm-1": 484, "symmetry": "Eu (⊥ c)", "relative_intensity": 100, "raman_active": false, "kinetic_energy": "O 96%", "motion": "stretches Mo–O antisymmetrically"}, {"frequency_cm-1": 524, "symmetry": "Eg", "relative_intensity": null, "raman_active": true, "kinetic_energy": "O 99%", "motion": "stretches Mo–O antisymmetrically"}, {"frequency_cm-1": 535, "symmetry": "B2g", "relative_intensity": null, "raman_active": true, "kinetic_energy": "O 100%", "motion": "stretches Mo–O antisymmetrically"}, {"frequency_cm-1": 539, "symmetry": "B1u", "relative_intensity": null, "raman_active": false, "kinetic_energy": "O 87%", "motion": "bends MoO₆ groups"}, {"frequency_cm-1": 566, "symmetry": "A1g", "relative_intensity": null, "raman_active": true, "kinetic_energy": "O 98%", "motion": "stretches Mo–O antisymmetrically"}, {"frequency_cm-1": 605, "symmetry": "B2g", "relative_intensity": null, "raman_active": true, "kinetic_energy": "O 92%", "motion": "bends MoO₆ groups"}, {"frequency_cm-1": 646, "symmetry": "A2u (∥ c)", "relative_intensity": 11, "raman_active": false, "kinetic_energy": "O 99%", "motion": "bends MoO₆ groups"}, {"frequency_cm-1": 738, "symmetry": "B1u", "relative_intensity": null, "raman_active": false, "kinetic_energy": "O 85%", "motion": "stretches Mo–O antisymmetrically"}, {"frequency_cm-1": 797, "symmetry": "A1g", "relative_intensity": null, "raman_active": true, "kinetic_energy": "O 100%", "motion": "stretches Mo–O symmetrically"}, {"frequency_cm-1": 810, "symmetry": "B2g", "relative_intensity": null, "raman_active": true, "kinetic_energy": "O 99%", "motion": "stretches Mo–O symmetrically"}]}, "structure": {"cell": {"a": 4.953, "c": 9.892}, "sites": [["Y", "4e", 0, 0, 0.3319], ["Mo", "2a", 0, 0, 0], ["O", "4f", 0.2741, 0.2741, 0], ["O", "8j", 0.3159, 0.3159, 0.3553]], "relaxed_in": "r²SCAN", "starting_structure": "a calculated one from the Alexandria database"}, "ground_state": {"method": "r²SCAN", "program": "dft", "energy_above_hull_meV_per_atom": 127, "magnetic_order": "none"}, "notes_on_the_results": {"notes": ["The Born charges, as means over directions and each element's atoms, are 4.46 for Y, 7.82 for Mo and −2.79 for O. A line's dipole needn't follow from the mean Born charges, since their principal values run from −5.13 to −1.25 for O.", "The remaining notes are on the crystal's structure and ground state.", "The crystal lies 127 meV per atom above another structure of this formula, a measured one (COD 1533443) in space group C2/c."]}, "run_times": {"this_property": ["r²SCAN DFPT Γ-point phonons, permittivity and Born charges with their ground state (18 atoms, 64 k-points, further k-points of its own for the field's response): 32 s on 16 vCPUs (Intel Xeon)."]}}